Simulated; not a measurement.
{"formula": "Ce8Re13B12", "space_group": "R-3m", "property": "optical response and colour of a metal", "method": {"name": "r²SCAN", "program": "dft", "known_error": "In our tests on 21 metals, its reflectance near 633 nm missed the measured one by 4 percentage points in the median, but by 19 to 28 in copper, TiN and AuAl₂, and in an earlier test by 38 in VN."}, "notes": ["The spectrum is that of independent particles, without local fields or spin–orbit coupling. The free electrons' damping isn't calculated, but taken as 0.1 eV. The transitions between bands are smeared by 0.1 eV, and their lifetimes, which would smooth peaks and dips, are left out.", "A reflectance is a flat surface's at normal incidence, and the colour is that of its mirror reflection in daylight. They and ε are means over polarisations. The film is free-standing and has that mean ε, and the sunlight is AM1.5G. The sphere is far smaller than the wavelength, and a value for a range is a mean over photon energy.", "Correlation, which makes the electrons of a narrow f band heavier, is left out, so the real plasma energies are probably lower. r²SCAN misplaces the f levels of Ce, so the transitions from or to them are unreliable.", "The lowest plasmon is taken as the first energy at which ε₁ rises through zero with an ε₂ under 2, or under 5 if that zero is sharp. The strongest peak of energy loss can lie far higher. Over 8 eV ε₁ often grazes zero, so the plasmon can be many eV wide, and another zero could have counted. Its energy hasn't been tested against measurement.", "The remaining notes are on the crystal's structure and ground state.", "r²SCAN leaves the 4f electron of trivalent Ce at the Fermi level, which can make an insulator a metal. A partly filled 4f shell has several states in r²SCAN, and a calculation can end in one that is up to 0.1 eV per atom above the lowest."], "values": {"unscreened_plasma_energy_of_free_electrons_eV": 1.54, "polarisation_of_plasmon_and_onset": "none, as they are those of the mean ε", "lowest_plasmon_eV": 16.89, "interband_onset_eV": null, "reflectance_percent": {"450 nm": 53, "550 nm": 53, "633 nm": 56, "650 nm": 56}, "permittivity_at_633_nm": {"ε1": 4.0, "ε2": 27}, "interband_ε2": {"0.5 eV": 78, "0.75 eV": 50, "1 eV": 41, "1.25 eV": 38, "1.5 eV": 34, "2 eV": 26, "3 eV": 21, "5 eV": 13}, "colour_CIELAB": {"L*": 78, "a*": 2, "b*": 1, "C*": 2}, "sunlight_absorbed_by_an_opaque_piece_percent": 42, "daylight_through_a_10_nm_film_percent": 18, "width_of_hyperbolic_range_eV": 0.0, "absorption_of_a_small_sphere_in_water_um2_per_um3": {"400 to 700 nm": 10, "700 to 1350 nm": 3.7}, "mean_interband_ε2_from_800_to_2500_nm": 44}, "structure": {"cell": {"a": 10.64, "c": 14.463}, "sites": [["Ce", "6c", 0, 0, 0.3526], ["Ce", "18h", 0.1675, 0.8325, 0.015], ["Re", "3a", 0, 0, 0], ["Re", "18h", 0.0843, 0.9157, 0.8404], ["Re", "18h", 0.1573, 0.8427, 0.2478], ["B", "18g", 0.172, 0, 0.5], ["B", "18g", 0.3474, 0, 0.5]], "relaxed_in": "r²SCAN", "starting_structure": "a calculated one from the Materials Project"}, "ground_state": {"method": "r²SCAN", "program": "dft", "energy_above_hull_meV_per_atom": 0, "magnetic_order": "none"}, "notes_on_the_results": {"notes": ["The free electrons' plasma energy is 1.54 eV (1.5 across c and 1.6 along c). The mean ε₁ first rises through zero at 0.59 eV, but with an ε₂ of 61 that is too damped to count as a plasmon. The lowest zero that is sharp, or has little loss, is the plasmon at 16.89 eV.", "The mean ε₂ of the transitions between bands is already over 1 at 0.3 eV, the lowest energy that is looked at, so no onset is given. A clear window, in which it stays under 1 just above the plasmon, is looked for only where the plasmon lies under 5 eV.", "At 633 nm, depending on the polarisation, it reflects 55% across c and 59% along c, a contrast of 4 points.", "The absorption of a small sphere of it in water has no strong, clear peak between 0.5 and 5 eV, but rises to 42 μm² per μm³ by 5 eV. The sphere's plasmon needs ε₁ near −3.5 and a small ε₂.", "From 3.00 eV to 3.18 eV, ε₁ is negative for one polarisation and positive for another, and that is the widest of several such stretches. But to count as hyperbolic it has to be larger in size than ε₂ in both, and no such range is 0.05 eV wide. Within that stretch it comes nearest at 3.08 eV, where ε is 2.4 + 21i across c and −0.48 + 19i along c."]}, "run_times": {"this_property": ["r²SCAN single point with independent-particle optics (33 atoms, 128 k-points, 471 bands, k·p interpolation between the k-points): 3.0 min on 16 vCPUs (AMD EPYC)."]}}